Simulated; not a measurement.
{"formula": "Ag5Zn2Ga5", "space_group": "C2/m", "property": "plasma frequency and Fermi velocity", "method": {"name": "r²SCAN", "program": "The DFT code and BoltzTraP2 26.3.1", "known_error": "In our tests on 28 metals, its plasma frequencies missed the measured ones by 13% in the median and were mostly too high, most of all in the magnets Fe and FeSn, at 1.7 and 2.6 times the measured."}, "notes": ["BoltzTraP2 interpolated the bands from 2046 irreducible k-points. The sums over the Fermi surface are at 300 K, without spin–orbit coupling. The plasma frequency is Drude's, unscreened. All electrons are taken to have one mean free path λ, which isn't calculated. Correlations that make electrons heavier are left out."], "values": {"plasma_frequency_eV": 5.7, "rms_fermi_velocity_1e5_m_per_s": 9.37, "resistivity_times_mean_free_path_1e-16_ohm_m2": 14.9, "lowest_plasma_frequency_eV": 4.86, "highest_plasma_frequency_eV": 6.49, "resistivity_times_mean_free_path_along_best_axis_1e-16_ohm_m2": 11.6, "resistivity_times_mean_free_path_along_worst_axis_1e-16_ohm_m2": 19.7}, "structure": {"cell": {"a": 11.847, "b": 4.618, "c": 7.971, "beta": 105.59}, "sites": [["Ag", "2a", 0, 0, 0], ["Ag", "4i", 0.2048, 0, 0.8889], ["Ag", "4i", 0.2346, 0, 0.265], ["Zn", "4i", 0.0231, 0, 0.3476], ["Ga", "2d", 0, 0.5, 0.5], ["Ga", "4i", 0.3092, 0, 0.6138], ["Ga", "4i", 0.4279, 0, 0.1197]], "relaxed_in": "r²SCAN", "starting_structure": "a calculated one from the Alexandria database"}, "ground_state": {"method": "r²SCAN", "program": "dft", "energy_above_hull_meV_per_atom": 79, "magnetic_order": "none"}, "notes_on_the_results": {"notes": ["The plasma frequency is 6.49 eV along b, 5.62 at 2° from the normal to the bc plane and 4.86 at 2° from c, with a root mean square of 5.70. On their own k-mesh, these sums have 0.25 states per eV and atom at the Fermi level.", "The resistivity times λ is 11.6 × 10⁻¹⁶ Ω m² along b, 15.6 at 3° from the normal to the bc plane and 19.7 at 3° from c, with a harmonic mean of 14.9."]}, "run_times": {"this_property": ["r²SCAN single point with band energies, 8 runs (12 atoms, 240 k-points): from 7 s (bands at 113 k-points) to 48 s (bands at 320 k-points) on 16 vCPUs, summing to 2.8 min.", "BoltzTraP2, band interpolation and Boltzmann transport, 4 runs (12 atoms, 7 bands): from 16 s (113 irreducible k-points) to 47 s (2,046 irreducible k-points) on 4 vCPUs (AMD EPYC), summing to 1.8 min.", "Together these used 52 vCPU-minutes."]}}